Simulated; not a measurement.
{"formula": "PdAsO4", "space_group": "C2/c", "property": "orbital make-up of the electronic states", "method": {"name": "r²SCAN, with Löwdin's projections of the states", "program": "our DFT code", "known_error": "In our tests on 61 crystals, our DFT code and VASP agreed within 0.05 eV on a centre and 1 point on a share nine times in ten, but another choice of orbitals often changes a share by 10 to 60% of itself, and typically moves a centre by 0.1 eV, or by 0.3 for an early metal's d and 0.7 for a metal's p."}, "notes": ["Our DFT code projects the states on free atoms' orbitals, made orthogonal by Löwdin's method, and our own script averages over energy, so counts and shares are approximate.", "A shell's centre is the mean energy of the middle 80% of its filled states, over all its element's atoms, and its marks are the means around their 10% and 90% points. Its count includes its share of the bonds, so a formally empty shell has one too.", "What a shell has below the lowest energy that is counted, as in the 2s bands of N, O and F, is left out, so its count can be short.", "Energies are from the valence-band top, and states are counted down to −12 eV, or −17 for As 4s. A shell may have gaps between its marks, so its centre is a mean and needn't be a level. Weight in a distant band can pull a mark far out, and the centre too.", "The shares of the highest filled and the lowest empty state are means over any states that are degenerate with them. Those within 0.3 eV can differ, since a flatter band nearby can outweigh that state.", "The rest of the states lies in shells that aren't named, such as most elements' outer s, or in no orbital, as between the atoms. Most metals' empty p shells aren't projected on, so their neighbours' counts and shares take in part of that weight.", "The remaining notes are on the crystal's structure and ground state.", "r²SCAN can choose the wrong magnetic order, or give one to a crystal that really has none."], "caution": "The crystal's structure or ground state is in some doubt; see the notes after the results.", "values": {"filled_shells": {"Pd 4d": {"electrons_per_atom": 8.1, "centre_eV": -2.46, "lower_mark_eV": -5.8, "upper_mark_eV": -0.5}, "As 4s": {"electrons_per_atom": 0.6, "centre_eV": -9.15, "lower_mark_eV": -9.6, "upper_mark_eV": -5.1}, "As 4p": {"electrons_per_atom": 1.2, "centre_eV": -5.28, "lower_mark_eV": -6.8, "upper_mark_eV": -2.0}, "O 2p": {"electrons_per_atom": 4.9, "centre_eV": -3.23, "lower_mark_eV": -6.7, "upper_mark_eV": -0.9}}, "shares_within_0.3_eV_of_the_valence_band_top_percent": {"O 2p": 60, "Pd 4d": 37, "As 4p": 1, "the rest": 2}, "shares_within_0.3_eV_of_the_conduction_band_bottom_percent": {"Pd 4d": 51, "O 2p": 46, "As 4p": 1, "the rest": 2}, "shares_of_the_highest_filled_state_percent": {"O 2p": 64, "Pd 4d": 33, "the rest": 2}, "shares_of_the_lowest_empty_state_percent": {"Pd 4d": 51, "O 2p": 46, "As 4p": 2, "the rest": 2}}, "structure": {"cell": {"a": 8.072, "b": 5.688, "c": 7.819, "beta": 96.58}, "sites": [["Pd", "4c", 0.25, 0.25, 0], ["As", "4e", 0, 0.0705, 0.25], ["O", "8f", 0.021, 0.2355, 0.0746], ["O", "8f", 0.1755, 0.1034, 0.7837]], "relaxed_in": "r²SCAN", "starting_structure": "a calculated one from the Alexandria database"}, "ground_state": {"method": "r²SCAN", "program": "our DFT code", "energy_above_hull_meV_per_atom": 116, "magnetic_order": "antiferromagnetic"}, "notes_on_the_results": {"notes": ["The remaining notes are on the crystal's structure and ground state.", "Without a U, the gap in r²SCAN of a compound with moments on an open d shell can be several times too narrow."]}, "run_times": {"this_property": ["Our DFT code, r²SCAN single point with density of states (24 atoms, 80 k-points, 490-point k-mesh for the density of states, spin-polarised): 81 s on 16 vCPUs (AMD EPYC)."]}}